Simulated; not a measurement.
{"formula": "Ir3Pt", "space_group": "R-3m", "property": "plasma frequency and Fermi velocity", "method": {"name": "r²SCAN", "program": "The DFT code and BoltzTraP2 26.3.1", "known_error": "In our tests on 28 metals, its plasma frequencies missed the measured ones by 13% in the median and were mostly too high, most of all in the magnets Fe and FeSn, at 1.7 and 2.6 times the measured."}, "notes": ["BoltzTraP2 interpolated the bands from 1064 irreducible k-points. The sums over the Fermi surface are at 300 K, without spin–orbit coupling. The plasma frequency is Drude's, unscreened. All electrons are taken to have one mean free path λ, which isn't calculated. Correlations that make electrons heavier are left out."], "caution": "The crystal's structure or ground state is in some doubt; see the notes after the results.", "values": {"plasma_frequency_eV": 8.14, "rms_fermi_velocity_1e5_m_per_s": 5.98, "resistivity_times_mean_free_path_1e-16_ohm_m2": 4.89, "lowest_plasma_frequency_eV": 7.03, "highest_plasma_frequency_eV": 8.65, "resistivity_times_mean_free_path_along_best_axis_1e-16_ohm_m2": 4.34, "resistivity_times_mean_free_path_along_worst_axis_1e-16_ohm_m2": 6.54}, "structure": {"cell": {"a": 2.736, "c": 26.802}, "sites": [["Ir", "3a", 0, 0, 0], ["Ir", "6c", 0, 0, 0.2521], ["Pt", "3b", 0, 0, 0.5]], "relaxed_in": "r²SCAN", "starting_structure": "a calculated one from the Alexandria database"}, "ground_state": {"method": "r²SCAN", "program": "dft", "energy_above_hull_meV_per_atom": 35, "magnetic_order": "none"}, "notes_on_the_results": {"notes": ["The plasma frequency is 8.65 eV in the ab plane and 7.03 along c, with a root mean square of 8.14. On their own k-mesh, these sums have 1.03 states per eV and atom at the Fermi level.", "The resistivity times λ is 4.34 × 10⁻¹⁶ Ω m² in the ab plane and 6.54 along c, with a harmonic mean of 4.89.", "The remaining notes are on the crystal's structure and ground state.", "Learned potentials relaxed some other structures of this formula and put them higher, and DFT didn't calculate them, so one may still be lower."]}, "run_times": {"this_property": ["r²SCAN single point with band energies, 4 runs (4 atoms, 784 k-points): from 8 s (bands at 160 k-points) to 15 s (bands at 338 k-points) on 4 vCPUs (AMD EPYC), summing to 49 s.", "r²SCAN single point with band energies (4 atoms, 784 k-points, bands at 1,064 k-points): 9 s on 16 vCPUs (AMD EPYC).", "BoltzTraP2, band interpolation and Boltzmann transport, 3 runs (4 atoms, 10 bands): from 16 s (160 irreducible k-points) to 21 s (1,064 irreducible k-points) on 4 vCPUs (Intel Xeon), summing to 56 s.", "Together these used 9.4 vCPU-minutes."]}}